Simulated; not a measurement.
{"formula": "Sr2CuGaO3S", "space_group": "P4/nmm", "property": "refractive index and optical absorption", "method": {"name": "r²SCAN by independent particles, moved to HSE06's gap, without excitons, local fields, phonons or spin–orbit coupling", "program": "dft", "known_error": "In our tests on 54 crystals with direct gaps over 1.2 eV, it missed the refractive index measured below the gap by 3% on average, while Abbe numbers were about a quarter too high, and absorption near the edge was often only half the measured."}, "notes": ["The onsets share the error of HSE06's gap. In our tests on 80 compounds of Cu or Ag, HSE06 missed the measured gap by 0.35 eV on average, and was usually too narrow.", "The remaining notes are on the crystal's structure and ground state.", "r²SCAN puts Cu's and Ag's filled d levels too high, so such a compound's gap is typically 0.8 to 1.5 eV too narrow, and can close."], "caution": "Some of these results are doubtful; see the notes after them.", "structure": {"origin_choice": 2, "cell": {"a": 3.858, "c": 15.746}, "sites": [["Sr", "2c", 0.25, 0.25, 0.1843], ["Sr", "2c", 0.25, 0.25, 0.4134], ["Cu", "2a", 0.75, 0.25, 0], ["Ga", "2c", 0.25, 0.25, 0.6884], ["O", "2c", 0.25, 0.25, 0.5693], ["O", "4f", 0.75, 0.25, 0.2884], ["S", "2c", 0.25, 0.25, 0.9099]], "relaxed_in": "r²SCAN", "starting_structure": "a calculated one from the Materials Project"}, "values": {"refractive_index_at_long_wavelengths": 2.16, "electronic_permittivity": 4.66, "refractive_index_at_589_nm": 2.28, "refractive_index_at_589_nm_by_polarisation": {"across c": 2.3, "along c": 2.26}, "birefringence_at_long_wavelengths": 0.0, "birefringence_at_589_nm": 0.04, "abbe_number": null, "onset_of_direct_absorption_at_1_per_μm_eV": 2.22, "onset_above_band_gap_eV": 0.16, "onset_of_direct_absorption_at_10_per_μm_eV": 3.97, "direct_absorption_at_589_nm_per_μm": 0.51, "efficiency_of_an_ideal_solar_cell_0.5_μm_thick_by_direct_absorption_percent": 13.2}, "ground_state": {"method": "r²SCAN", "program": "dft", "energy_above_hull_meV_per_atom": 15, "magnetic_order": "none"}, "notes_on_the_results": {"notes": ["Every transition is moved up by 0.87 eV, which makes the least direct gap 2.06 eV, as in HSE06. That is also its band gap.", "The transition across r²SCAN's least direct gap, at Γ, is weak: its Kane energy 2|p|²/m is 0.49 eV, as a mean over polarisations (0.73 across c and 0.00 along c). That is summed over the 2 transitions within about 0.03 eV of the lowest. The first transition at that point whose mean Kane energy is 1 eV or more lies 1.05 eV higher.", "Some polarisation reaches 1 per μm at 2.13 eV, and each has done so by 3.08 eV. But they don't all reach it at once until 3.42 eV. By axis, it is first reached at 2.13 eV across c and 3.08 eV along c.", "Up to 9 eV, the mean ε₂, smoothed, has peaks of 3.3 at 4.6 eV, 3.9 at 6.8 eV and 7.1 at 8.5 eV.", "Light of 589 nm lies above the direct gap, so the index there is the real part of a complex one, which we haven't tested and which can change fast with the wavelength. The mean index rises by 0.0417 from 656 to 486 nm, for an Abbe number of 30.8, which doesn't count, since the crystal absorbs at or near those wavelengths.", "Sunlight (AM1.5G) offers 13.2 mA/cm² above the band gap of 2.06 eV, of which a film 500 nm thick on a mirror, with no reflection at its front, absorbs 8.2. With only the radiative loss of a perfect absorber with that gap, a film's efficiency would be 13.2%."]}, "run_times": {"this_property": ["HSE06 single point (16 atoms, 98 k-points): 34 s on 16 vCPUs (AMD EPYC).", "r²SCAN single point with independent-particle optics, 2 runs (16 atoms, 72 k-points): 8 s (1 k-point for the optics, 42 empty bands) and 2.6 min (70 empty bands) on 4 vCPUs (AMD EPYC).", "Together these used 20 vCPU-minutes."]}}